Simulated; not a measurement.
{"formula": "NbPd2Au6", "space_group": "C2/m", "property": "plasma frequency and Fermi velocity", "method": {"name": "r²SCAN", "program": "The DFT code and BoltzTraP2 26.3.1", "known_error": "In our tests on 28 metals, its plasma frequencies missed the measured ones by 13% in the median and were mostly too high, most of all in the magnets Fe and FeSn, at 1.7 and 2.6 times the measured."}, "notes": ["BoltzTraP2 interpolated the bands from 3033 irreducible k-points. The sums over the Fermi surface are at 300 K, without spin–orbit coupling. The plasma frequency is Drude's, unscreened. All electrons are taken to have one mean free path λ, which isn't calculated. Correlations that make electrons heavier are left out."], "values": {"plasma_frequency_eV": 3.63, "rms_fermi_velocity_1e5_m_per_s": 3.69, "resistivity_times_mean_free_path_1e-16_ohm_m2": 15.5, "lowest_plasma_frequency_eV": 3.2, "highest_plasma_frequency_eV": 3.93, "resistivity_times_mean_free_path_along_best_axis_1e-16_ohm_m2": 12.6, "resistivity_times_mean_free_path_along_worst_axis_1e-16_ohm_m2": 20.2}, "structure": {"cell": {"a": 12.53, "b": 3.948, "c": 6.496, "beta": 108.91}, "sites": [["Nb", "2a", 0, 0, 0], ["Pd", "4i", 0.4496, 0, 0.6768], ["Au", "4i", 0.1089, 0, 0.6725], ["Au", "4i", 0.2183, 0, 0.3355], ["Au", "4i", 0.3383, 0, 0.9935]], "relaxed_in": "r²SCAN", "starting_structure": "a calculated one from the Alexandria database"}, "ground_state": {"method": "r²SCAN", "program": "dft", "energy_above_hull_meV_per_atom": 49, "magnetic_order": "none"}, "notes_on_the_results": {"notes": ["The plasma frequency is 3.93 eV along b, 3.72 at 13° from a and 3.20 at 13° from the normal to the ab plane, with a root mean square of 3.63. On their own k-mesh, these sums have 0.62 states per eV and atom at the Fermi level.", "The resistivity times λ is 12.6 × 10⁻¹⁶ Ω m² along b, 15.4 at 20° from a and 20.2 at 20° from the normal to the ab plane, with a harmonic mean of 15.5."]}, "run_times": {"this_property": ["r²SCAN single point with band energies, 10 runs (9 atoms, 300 k-points): from 13 s (bands at 144 k-points) to 30 s (bands at 1,011 k-points) on 16 vCPUs (AMD EPYC), summing to 3.5 min.", "BoltzTraP2, band interpolation and Boltzmann transport, 4 runs (9 atoms, 5 bands): from 5 s (144 irreducible k-points) to 55 s (3,033 irreducible k-points) on 4 vCPUs (AMD EPYC), summing to 74 s.", "Together these used 61 vCPU-minutes."]}}